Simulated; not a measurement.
{"formula": "Nb2CAs", "space_group": "P6_3/mmc", "property": "the optical frequencies, with the atoms that move in each", "method": {"name": "lattice dynamics at Γ, starting from the crystal as relaxed in PBEsol", "program": "our DFT code", "run_in": "PBEsol", "as_run": ["Our DFT code calculated the vibrations at Γ by perturbation theory in PBEsol, for the relaxed crystal."], "in_general": "The harmonic frequencies at the zone centre of the primitive cell are calculated in the ground state's own method and magnetic order, for a metal or an insulator. They leave out the longitudinal shift, anharmonicity and the rest of the zone, so they can't show that a crystal is stable. Against 15 or more crystals' measurements, r²SCAN's and HSE06's highest frequency was typically 2 or 3% off, more if soft. Our DFT code gives the force constants, or VASP the forces on displaced atoms, from which our own scripts take them. The scripts impose the crystal's symmetry and the acoustic sum rule, and find the modes."}, "notes": ["Our DFT code calculated the vibrations at Γ by perturbation theory in PBEsol, for the relaxed crystal."], "values": {"lowest_optical_vibration_at_Γ_in_cm⁻¹": 115, "highest_vibration_at_Γ_without_the_longitudinal_shift_in_cm⁻¹": 627}, "structure": {"cell": {"a": 3.298, "c": 11.911}, "sites": [["Nb", "4f", "1/3", "2/3", 0.5944], ["C", "2a", 0, 0, 0], ["As", "2c", "1/3", "2/3", 0.25]], "relaxed_in": "PBEsol", "starting_structure": "a calculated one from the Materials Project"}, "notes_on_the_results": {"notes": ["Optical vibrations at Γ in cm⁻¹, each with the element that has the largest share of its kinetic energy: 115 (×2, 94% Nb), 135 (×2, 68% As), 152 (97% Nb), 192 (63% As), 202 (×2, 100% Nb), 203 (×2, 73% As), 237 (×2, 68% Nb), 261 (71% As), 278 (100% Nb), 297 (63% Nb), 549 (96% C), 551 (97% C), 618 (×2, 94% C), 627 (×2, 94% C).", "Each element's frequency in cm⁻¹, if one of its atoms moved in every primitive cell, all in step, with the other atoms held, as a root mean square over sites and directions: Nb 207, C 584 and As 195. That leaves out the forces between an atom and its own copies, the nearest 3.3 Å away, so an atom that moved alone could be far faster. The root mean square of all the frequencies at Γ, with the three acoustic ones as zero, is 341 cm⁻¹."]}, "run_times": {"this_calculation": ["Our DFT code, PBEsol DFPT Γ-point phonons with their ground state (8 atoms, 1,125 k-points): 93 s on 16 vCPUs (Intel Xeon)."]}}